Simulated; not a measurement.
{"formula": "TlAlThS4", "space_group": "P2_1/m", "property": "band gap", "method": {"name": "HSE06, without phonons or spin–orbit coupling, but for the values that name the coupling", "program": "dft", "known_error": "In our tests on 150 semiconductors to which it gave 1 to 4 eV, HSE06 missed the measured gap by 0.3 eV on average, and was up to about 1 eV too narrow in ionic ones."}, "notes": ["The change that spin–orbit coupling makes to the gap is from HSE06 made self-consistent with it.", "Coordinates of k are in the reciprocal axes of the conventional cell."], "structure": {"cell": {"a": 6.574, "b": 6.549, "c": 8.689, "beta": 108.57}, "sites": [["Tl", "2e", 0.2297, 0.25, 0.4361], ["Al", "2e", 0.7178, 0.25, 0.8149], ["Th", "2e", 0.2659, 0.25, 0.9435], ["S", "2e", 0.921, 0.25, 0.6557], ["S", "2e", 0.9284, 0.25, 0.0765], ["S", "4f", 0.4874, 0.5086, 0.7862]], "relaxed_in": "r²SCAN+rVV10", "starting_structure": "a calculated one from the Alexandria database"}, "values": {"band_gap_eV": 3.06, "gap_type": "indirect", "valence_top_at": "Γ", "conduction_bottom_at": "zone-boundary point k = (0.5, 0, 0)", "least_direct_gap_eV": 3.4, "least_direct_gap_at": "zone-boundary point k = (0.5, 0, 0)", "band_gap_with_spin_orbit_eV": 3.05, "least_direct_gap_with_spin_orbit_eV": 3.31}, "ground_state": {"method": "r²SCAN+rVV10", "program": "dft", "energy_above_hull_meV_per_atom": 68, "band_gap_eV": 2.6, "band_gap_with_spin_orbit_eV": 2.57, "magnetic_order": "none"}, "run_times": {"this_property": ["HSE06 single point with band energies, 2 runs (14 atoms): 15 s (12 k-points, bands at 1 k-point) and 29 s (24 k-points, bands at 3 k-points) on 16 vCPUs (Intel Xeon).", "HSE06+SOC single point with band energies (14 atoms, 12 k-points, bands at 1 k-point): 65 s on 16 vCPUs (Intel Xeon).", "Together these used 29 vCPU-minutes."]}}